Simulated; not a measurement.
{"formula": "C12H16Cl4N2Pd", "space_group": "C2/m", "property": "band gap under pressure", "method": {"name": "r²SCAN+rVV10, from cells of slightly less and more volume with the shape and atoms relaxed, at 0 K", "program": "dft", "known_error": "In our tests of r²SCAN on nine mostly stiff crystals without moments, the gap's dE/d ln V was on average 1.0 eV from the measured one and its dE/dP 7 meV per GPa, though a soft crystal's error per GPa can be many times that."}, "notes": ["Its molecules, chains or layers are only weakly bound to one another, so the modulus, and any slope per GPa, is rough.", "The remaining notes are on the crystal's structure and ground state.", "In a crystal of molecules, the gap in r²SCAN+rVV10 was typically 35 to 45% narrower than by G₀W₀ in our tests."], "caution": "Some of these results are doubtful; see the notes after them.", "values": {"gap_slope_with_pressure_meV_per_GPa": -9.2, "gap_slope_with_log_volume_eV": 0.12, "least_direct_gap_slope_with_log_volume_eV": 0.13, "hydrostatic_bulk_modulus_GPa": 13.0}, "structure": {"cell": {"a": 10.299, "b": 11.233, "c": 7.251, "beta": 110.69}, "sites": [["N", "4i", 0.2056, 0, 0.6504], ["H", "4i", 0.1494, 0, 0.5014], ["H", "4i", 0.3455, 0, 0.3321], ["H", "8j", 0.0119, 0.4202, 0.6867], ["H", "8j", 0.1506, 0.3084, 0.9849], ["H", "8j", 0.2095, 0.1834, 0.6532], ["Pd", "2a", 0, 0, 0], ["C", "4i", 0.353, 0, 0.0464], ["C", "4i", 0.425, 0, 0.2637], ["C", "8j", 0.1831, 0.3932, 0.0578], ["C", "8j", 0.2418, 0.1046, 0.7433], ["Cl", "8j", 0.0745, 0.145, 0.2427]], "relaxed_in": "r²SCAN+rVV10", "starting_structure": "a measured one from the Crystallography Open Database"}, "ground_state": {"method": "r²SCAN+rVV10", "program": "dft", "energy_above_hull_meV_per_atom": 138, "band_gap_eV": 2.13, "magnetic_order": "none"}, "notes_on_the_results": {"notes": ["With 2% less and more volume (steps of 0.02 in ln V), and the shape and atoms relaxed, the pressure changes by +0.28 and −0.24 GPa, which is a bulk modulus of 13.0 GPa. Each 1% of volume changes a by 0.42%, b by 0.33% and c by 0.50%, and the angles too.", "The r²SCAN+rVV10 gap changes by −3 meV when squeezed and by +2 meV when stretched, so dE/d ln V is 0.12 eV and dE/dP is −9.2 meV per GPa.", "The least direct gap changes by −3 meV when squeezed and by +2 meV when stretched, so its dE/d ln V is 0.13 eV and its dE/dP is −10.4 meV per GPa.", "A slope of under 1 eV in the volume is within the method's error, so even its sign is unsure."]}, "run_times": {"this_property": ["r²SCAN+rVV10 relaxation in a fixed cell, 9 runs (35 atoms, 96 k-points): from 15 s (1 step) to 58 s (6 steps) on 16 vCPUs, summing to 5.1 min.", "r²SCAN+rVV10 single point with band energies, 3 runs (35 atoms, 24 k-points, bands at 31 k-points): 8 to 12 s each on 16 vCPUs, summing to 31 s.", "Together these used 90 vCPU-minutes."]}}